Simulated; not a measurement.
{"title": "The resistivity that dilute Te adds to Cu", "method": "Plane-wave PAW DFT in our DFT code, at 570 eV with a Fermi–Dirac smearing of 0.1 eV. In a small cell of 64 sites, r²SCAN relaxed each defect from one or more shaken starts with no symmetry, and the lowest end was searched for lower electronic and magnetic states in each functional but LAK, which is run without spin, and only where r²SCAN finds no moment. A moment that gains under 0.01 eV is dropped. That form, and up to two within 0.2 eV of it, were then relaxed with their symmetry held in a large cell of 216 sites at the crystal's own lattice, which chose between them. The resistivity is that of a lone defect in the infinite metal, to all orders in the large cell's self-consistent potential (on 4×4×4 k-points), and is averaged over its equivalent sites and orientations. One at.% is one defect for each 100 of the crystal's atoms. PBEsol, RPBE and LAK take the same structure, scaled to their own volume of the crystal. It's the cold, dilute limit, with no phonons, clusters or Kondo effect, and with no spin–orbit coupling unless that is named.", "our tests": "In our r²SCAN tests on about ten symmetric defects in six good metals, a denser mesh or a smearing of 0.04 eV changed the resistivity by at most 2%, and a cell of half the size by at most 4% (or 5% for one very weak scatterer). On 28 impurities' places, about twice as many fresh starts of the same kinds found nothing lower by more than about 0.01 eV, but other kinds of start often did. The functionals' spread is no bound on the error. Where H, B, C, N, O, F, P, S, Cl or Ar stands for a host atom, it was also searched from farther off that site. That found a lower form or pair at about one site in five, as their records say. Other guests had that search only in a few roomy hosts. About 600 of the searched sites also had a wider search in VASP, which led to a still lower form or pair at about 4% of them, so some of the rest probably have one too.", "lab check": "This method passed its lab check on elemental metals. The main method differed from the measured residual resistivities of 67 solutes and vacancies, in 12 elemental metals, by 30% on average, where our limit for passing is 35%. The 6 vacancies were off by a factor of 1.6 on average (5 too high), and the 12 solutes in cobalt by a factor of 1.6 on average (11 too low). The worst was a magnetic solute, too low by a factor of 4.9 in r²SCAN, but within a quarter in three other functionals. The main method differed from 6 less certain values, among them Ru's only two, by a factor of 2.3 on average. We found no measurement for Rh, Ir or a compound.", "host": {"formula": "Cu", "structure": "fcc", "space group": "Fm-3m (225)", "a, b and c in r²SCAN, Å": [3.576, 3.576, 3.576]}, "defects": [{"defect": "Te on the Cu site", "the added resistivity in the dilute limit, in µΩ·cm per at.%, as a mean over directions": {"r²SCAN": 7.3, "PBEsol": 7.06, "RPBE": 7.47, "LAK": 7.7}, "the methods' range, as % of their mean": 9, "that resistivity from the small cell, in r²SCAN": {"relaxed": 7.26, "with the host's atoms left on their sites": 7.3}, "the relaxed defect, in r²SCAN": {"nearest atoms' distances from it, Å (and those of their sites in the perfect crystal)": ["12 Cu at 2.64 (2.53)"], "largest move of a host atom, Å": 0.11, "swelling of the crystal at a fixed number of sites, Å³, from the stress": 13.8, "Bader charge, e": -0.16}, "search": {"starts": 1}}], "series": ["The resistivity of Te in place of an atom in conductors for wiring", "The resistivity of foreign atoms on the Cu site of Cu"], "structures, in r²SCAN": {"crystal": {"primitive vectors, Å": [[0.0, 1.7879, 1.7879], [1.7879, 0.0, 1.7879], [1.7879, 1.7879, 0.0]], "atoms, Å": ["Cu 0 0 0"], "supercell, in primitive vectors": [[6, 0, 0], [0, 6, 0], [0, 0, 6]]}, "Te on the Cu site": {"place in the crystal, Å": [0.0, 0.0, 0.0], "nearest atoms, from there": ["Te 0 0 0", "Cu 1.866 1.866 0", "Cu -1.866 -1.866 0", "Cu 1.866 0 1.866", "Cu 0 -1.866 1.866", "Cu -1.866 0 -1.866", "Cu 0 1.866 -1.866", "Cu 0 1.866 1.866", "Cu -1.866 0 1.866", "Cu -1.866 1.866 0", "Cu 0 -1.866 -1.866", "Cu 1.866 0 -1.866", "Cu 1.866 -1.866 0", "Cu 0 0 3.61", "Cu 0 3.61 0", "Cu -3.61 0 0", "Cu 3.61 0 0", "Cu 0 -3.61 0", "Cu 0 0 -3.61"]}}, "run_times": ["r²SCAN relaxation of the perfect crystal in our DFT code (1 atoms): 4 s on 8 vCPUs (AMD EPYC).", "r²SCAN relaxations from several starts, without symmetry, in our DFT code (64 atoms): 820 s on 16 vCPUs (Intel Xeon 6975P-C).", "r²SCAN search for lower electronic states in our DFT code (64 atoms): 459 s on 16 vCPUs (Intel Xeon 6975P-C).", "PBEsol stresses of the perfect crystal, for its volume, in our DFT code (1 atoms): 5 s on 8 vCPUs (AMD EPYC).", "PBEsol search for lower electronic states in our DFT code (64 atoms): 144 s on 16 vCPUs (Intel Xeon 6975P-C).", "RPBE stresses of the perfect crystal, for its volume, in our DFT code (1 atoms): 6 s on 8 vCPUs (AMD EPYC).", "RPBE search for lower electronic states in our DFT code (64 atoms): 268 s on 16 vCPUs (Intel Xeon 6975P-C).", "r²SCAN relaxation in our DFT code (216 atoms): 240 s on 16 vCPUs (Intel Xeon Platinum 8375C).", "r²SCAN residual resistivity in our DFT code, 3 runs (64 to 216 atoms): 40 to 552 s each on 16 vCPUs (Intel Xeon 6975P-C).", "PBEsol residual resistivity in our DFT code (216 atoms): 526 s on 16 vCPUs (AMD EPYC 9755).", "RPBE residual resistivity in our DFT code (216 atoms): 339 s on 16 vCPUs (Intel Xeon).", "LAK stresses of the perfect crystal, for its volume, in our DFT code (1 atoms): 6 s on 8 vCPUs (AMD EPYC).", "LAK residual resistivity in our DFT code (216 atoms): 762 s on 16 vCPUs (Intel Xeon).", "r²SCAN single point on the perfect supercell in our DFT code, 2 runs (64 to 216 atoms): 12 to 35 s each on 16 vCPUs (AMD EPYC).", "PBEsol single point on the perfect supercell in our DFT code (216 atoms): 30 s on 16 vCPUs (AMD EPYC).", "RPBE single point on the perfect supercell in our DFT code (216 atoms): 32 s on 16 vCPUs (AMD EPYC).", "r²SCAN stresses of the perfect crystal, for its volume, in our DFT code (1 atoms): 7 s on 8 vCPUs (AMD EPYC)."]}